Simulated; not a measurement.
{"formula": "Rb2TlNpCl6", "space_group": "P2_1/c", "property": "relaxed structure and formation energy", "method": {"name": "r²SCAN+U (U = 1 eV on Np)", "program": "dft", "known_error": "On 18 oxides and halides of Np and Pu in our tests, each left out of the fit of its elements' energies, it missed measured formation enthalpies by 0.04 eV per atom on average, but, partly against estimated enthalpies, it put some halides 0.05 to 0.27 too low."}, "notes": ["A learned potential took the relaxation's first steps, and DFT finished it. No distortion of lower symmetry was looked for, except any that an order of spins or orbitals brings, so the crystal may be unstable against one.", "The values with spin–orbit coupling rest on a further run, with no atom moved and the spins started along c. All the others leave it out.", "The hull is built from a list of measured and predicted phases of these elements, in the same method. Most of those were relaxed by a learned potential and then loosely by DFT, which in a few left the potential's cell as it was.", "The energies of the metals with a U, and of O₂, F₂ and Cl₂, each have a shift that is fitted to measured formation enthalpies.", "In our tests on halides, partly against estimated enthalpies, the method favoured trivalent Np too much, by up to 0.25 eV per atom, which bears on the energy above the hull.", "A label such as Cl1 counts that element's sites, in the structure's order.", "The formation energy is relative to bcc Rb, hcp Tl, Np's fitted energy and Cl₂'s fitted energy.", "Our list of phases has no other structure of this formula, so none was compared.", "The moments on neptunium are the spins alone, without the orbital moment, which opposes the spin and is usually as large or larger. The real moments on neptunium, and their order, may be quite different, or they may vanish.", "Neptunium has no stable isotope, so this crystal is radioactive.", "The formation energy isn't corrected for spin–orbit coupling.", "In our tests on NpO₂ and PuO₂, the gap in r²SCAN+U was 0.9 to 1.4 eV too narrow (against the measured gaps in McCleskey et al., J. Appl. Phys. 113, 013515, 2013).", "With spin–orbit coupling a gap in r²SCAN+U is usually too narrow, so it needn't be nearer the real one than the gap without.", "r²SCAN+U can choose the wrong magnetic order, or give one to a crystal that really has none."], "caution": "Some of these results are doubtful; see the notes after them.", "values": {"formation_energy_eV_per_atom": -2.119, "energy_above_hull_meV_per_atom": 29, "band_gap_eV": 2.8, "gap_is_direct": false, "least_direct_gap_eV": 2.83, "density_g_per_cm3": 3.93, "volume_Å3_per_atom": 34.86, "magnetic_order": "ferromagnetic", "kind_of_order_is_decided_in_this_method": false, "net_moment_μB_per_formula_unit": 4.0, "band_gap_with_spin_orbit_eV": 2.46, "dimensions_of_bonding": 3, "is_polar": false, "nearest_neighbours_Å": {"Np–Cl": 2.75, "Tl–Cl": 3.15, "Rb–Cl": 3.28}, "neighbours": {"Rb": "8 Cl at 3.28 to 4.07 Å [1 more Cl at 4.70 Å]", "Tl": "6 Cl (2 at 3.15, 2 at 3.16 and 2 at 3.20 Å) [TlCl₆ octahedron, angles 84 to 96°]", "Np": "6 Cl (2 at 2.75, 2 at 2.76 and 2 at 2.77 Å) [NpCl₆ octahedron]", "Cl1": "1 Np at 2.76 Å, 1 Tl at 3.16 Å and 3 Rb (1 at 3.31, 1 at 3.52 and 1 at 3.85 Å)", "Cl2": "1 Np at 2.77 Å, 1 Tl at 3.20 Å and 3 Rb (1 at 3.34, 1 at 3.51 and 1 at 4.07 Å)", "Cl3": "1 Np at 2.75 Å, 1 Tl at 3.15 Å and 2 Rb at 3.28 and 3.29 Å"}, "lowest_mixture_of_other_formulas": [{"formula": "Rb2NpCl5", "space_group": "Pnma", "share_of_atoms": 0.8, "formation_energy_eV_per_atom": -2.394, "structure_is_by_analogy": true}, {"formula": "TlCl", "space_group": "Cmcm", "share_of_atoms": 0.2, "formation_energy_eV_per_atom": -1.166, "structure_is_from": "the Materials Project"}], "energy_above_that_mixture_meV_per_atom": 29}, "structure": {"cell": {"a": 7.649, "b": 8.297, "c": 13.17, "beta": 123.47}, "sites": [["Rb", "4e", 0.2155, 0.0781, 0.7471], ["Tl", "2a", 0, 0, 0], ["Np", "2d", 0.5, 0, 0.5], ["Cl", "4e", 0.1536, 0.1784, 0.4437], ["Cl", "4e", 0.2644, 0.7203, 0.4318], ["Cl", "4e", 0.3939, 0.055, 0.2666]], "relaxed_in": "r²SCAN+U (U = 1 eV on Np)", "before_relaxation": {"source": "a calculated one from the Alexandria database", "space_group": "P2_1/c", "cell": {"a": 7.787, "b": 8.278, "c": 13.552, "beta": 124.5}, "sites": [["Rb", "4e", 0.2237, 0.0712, 0.7497], ["Tl", "2a", 0, 0, 0], ["Np", "2d", 0.5, 0, 0.5], ["Cl", "4e", 0.1603, 0.1815, 0.4418], ["Cl", "4e", 0.2645, 0.723, 0.4343], ["Cl", "4e", 0.3916, 0.0507, 0.2713]]}}, "notes_on_the_results": {"notes": ["Through its 6 Cl, Tl shares corners with 6 Np. Through its 6 Cl, Np shares corners with 6 Tl. That count leaves out Rb.", "The magnetic order is undecided, since the lowest states are too close to rank with confidence. The spins lie 7.6 Å or more apart and hardly couple, so they would be paramagnetic at all but the lowest temperatures.", "Occupations of the f shells' natural orbitals, out of 1 for each spin, with U = 1 eV on Np: Np, majority 1.00 × 3, 0.99, 0.04 × 2, 0.01 and minority 0.04 × 2, 0.03, 0.01 × 3, 0.00. These 5f orbitals are found without spin–orbit coupling, which would mix them, so the real states are combinations of them.", "The electrons with a U may settle in several states, and this is the lowest that a search found in this cell.", "The band gap is indirect, from the zone-boundary point k = (0, 0.5, 0.5) to the zone-boundary point k = (0.5, 0.5, −0.5). Both edges of the gap belong to the majority spin. The least direct gap within one spin lies at the zone-boundary point k = (0, 0.5, 0.5). Here k is in the reciprocal axes of the conventional cell."]}, "run_times": {"relaxation_and_ground_state": ["The learned potential PET-OMat, first guess at the structure, which DFT may not use (20 atoms): 10 s on 4 vCPUs (AMD EPYC).", "r²SCAN+U single point, 9 runs (spin-polarised): from 22 s (20 atoms, 18 k-points, light settings) to 4.7 min (20 atoms, 18 k-points) on 16 vCPUs (Intel Xeon), summing to 9.2 min.", "r²SCAN+U single point, 3 runs (20 atoms, spin-polarised, light settings): from 54 s (8 k-points) to 1.8 min (16 k-points) on 4 vCPUs (Intel Xeon), summing to 3.8 min.", "r²SCAN+U search for the lowest filling of the orbitals, 2 runs (20 atoms, 4 k-points, spin-polarised, light settings): 86 s to 1.8 min each on 4 vCPUs (Intel Xeon).", "r²SCAN+U relaxation, 3 runs (20 atoms, spin-polarised): from 3.9 min to 7.7 min (both of those: 60 k-points, 2 steps) on 16 vCPUs (Intel Xeon), summing to 16 min.", "r²SCAN+U single point with band energies, 4 runs (20 atoms, spin-polarised): from 57 s (12 k-points, bands at 15 k-points) to 2.1 min (60 k-points, bands at 71 k-points) on 16 vCPUs (Intel Xeon), summing to 6.2 min.", "r²SCAN+U+SOC single point with band energies, 2 runs (20 atoms, 12 k-points): 3.4 min (bands at 15 k-points) and 40 min (with a search for the band edges over many further k-points) on 16 vCPUs.", "Together these used 21 vCPU-hours."]}}